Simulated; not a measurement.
{"formula": "Cs2CdSn3Se8", "space_group": "P2_12_12_1", "property": "relaxed structure and ground state", "method": {"name": "MS2", "program": "VASP 6.6.1", "in_general": "The crystal is relaxed with density functional theory in VASP, a plane-wave PAW code, using MS2, a meta-GGA functional, with spin. DFT starts from a learned potential's guess (PET-MAD or PET-OMat) where that lies near the starting structure, and from the starting structure too where the guess goes far. A few collinear magnetic orders are tried wherever a moment survives, and the relaxation keeps the starting symmetry unless such an order lowers it. All this is at 0 K, for perfectly ordered crystals, without zero-point energy, spin–orbit coupling, a Hubbard U or long-range dispersion forces. VASP gives the energies, forces and stresses, and our own optimiser moves the atoms and the cell, with the stress corrected for the finite cutoff. In our tests, runs on one structure settled in states up to 0.17 eV per atom apart, and volumes were up to 8% too small."}, "values": {"volume_Å3_per_atom": 35.49, "density_g_per_cm3": 4.57, "formation_energy_eV_per_atom": -0.699, "band_gap_eV": 1.59, "least_direct_gap_eV": 1.59, "magnetic_order": "none"}, "structure": {"cell": {"a": 8.06, "b": 13.171, "c": 18.722}, "sites": [["Cs", "4a", 0.2391, 0.1961, 0.1577], ["Cs", "4a", 0.2509, 0.8717, 0.0516], ["Cd", "4a", 0.021, 0.9986, 0.3474], ["Sn", "4a", 0.0094, 0.4796, 0.6523], ["Sn", "4a", 0.2312, 0.4322, 0.9848], ["Sn", "4a", 0.2357, 0.4486, 0.3205], ["Se", "4a", 0.0051, 0.1114, 0.9515], ["Se", "4a", 0.0098, 0.1029, 0.739], ["Se", "4a", 0.0275, 0.8814, 0.2317], ["Se", "4a", 0.0352, 0.8749, 0.4596], ["Se", "4a", 0.232, 0.6259, 0.1573], ["Se", "4a", 0.2364, 0.6222, 0.9502], ["Se", "4a", 0.2391, 0.8641, 0.8516], ["Se", "4a", 0.2415, 0.6383, 0.3563]], "relaxed_in": "MS2", "starting_structure": "a measured one from the Crystallography Open Database", "before_relaxation": {"space_group": "P2_12_12_1", "cell": {"a": 7.934, "b": 12.734, "c": 18.539}, "sites": [["Cs", "4a", 0.2448, 0.1832, 0.1571], ["Cs", "4a", 0.2498, 0.8736, 0.0512], ["Cd", "4a", 0.0209, 0.9972, 0.3468], ["Sn", "4a", 0.01, 0.4796, 0.6529], ["Sn", "4a", 0.2336, 0.427, 0.9847], ["Sn", "4a", 0.2373, 0.4468, 0.3217], ["Se", "4a", 0.0069, 0.115, 0.9499], ["Se", "4a", 0.0128, 0.1049, 0.7381], ["Se", "4a", 0.0255, 0.8781, 0.2302], ["Se", "4a", 0.0344, 0.8698, 0.4599], ["Se", "4a", 0.2333, 0.6292, 0.1587], ["Se", "4a", 0.2357, 0.6217, 0.9516], ["Se", "4a", 0.2375, 0.8613, 0.8516], ["Se", "4a", 0.241, 0.6423, 0.3559]]}}, "measured": ["Measured at an unlisted temperature: a = 7.934 Å, b = 12.734 Å and c = 18.539 Å (Morris et al., Chemistry of Materials, 2013; COD 4001813). The relaxed volume is 6.1% larger. In the measured cell, the relaxed fractional coordinates put every atom within 0.18 Å of its measured place. One Cs atom's nearest Cs in the measured crystal lies at 4.40 Å, and in the relaxed one those two lie 4.71 Å apart. Either the calculation or the measurement may be at fault, since published coordinates are often much less sure than the cell."], "notes_on_the_results": {"notes": ["Relaxed Cs₂CdSn₃Se₈: space group P2_12_12_1, 56 atoms in the primitive cell, 35.49 Å³ per atom, 4.57 g/cm³", "Neighbours: Cs1 has 9 Se at 3.72 to 4.44 Å [2 more Se at 4.68 to 4.69 Å]. Cs2 has 9 Se at 3.75 to 4.17 Å. Cd has 4 Se (1 at 2.64, 1 at 2.65 and 2 at 2.66 Å) [CdSe₄ tetrahedron, angles 98 to 117°]. Sn1, Sn2 and Sn3 have 4 Se at 2.50 to 2.61 Å [SnSe₄ tetrahedron, angles 96 to 118°]. Se1 and Se6 have 2 Sn at 2.57 to 2.61 Å (84 to 99° apart) and 3 Cs at 3.80 to 4.44 Å. Se2 and Se8 have 2 Sn at 2.57 to 2.61 Å (84 to 97° apart) and 2 Cs at 3.94 to 4.26 Å. Se3 and Se7 have 1 Sn at 2.50 to 2.52 Å, 1 Cd at 2.65 to 2.66 Å (Sn–Se–Cd 96 to 100°) and 2 Cs at 3.72 to 3.86 Å. Se4 has 1 Sn at 2.50 Å, 1 Cd at 2.66 Å (Sn–Se–Cd 96°) and 3 Cs (1 at 3.91, 1 at 4.13 and 1 at 4.23 Å). Se5 has 1 Sn at 2.51 Å, 1 Cd at 2.64 Å (Sn–Se–Cd 107°) and 1 Cs at 3.80 Å. The shortest Sn–Sn distance is 3.46 Å and Cd–Sn 3.82 Å.", "Formation energy: −0.699 eV per atom, from bcc Cs (space group Im-3m), hcp Cd (space group P6_3/mmc), white Sn (space group I4_1/amd; MS2 puts this form 101 meV per atom lower than grey Sn) and trigonal Se (space group P3_121).", "Magnetism: no moments survive from a start with parallel spins.", "Band gap (MS2): 1.59 eV, direct, at Γ."]}, "run_times": {"this_calculation": ["The learned potential PET-MAD, first guess at the structure, which DFT may not use (56 atoms): 19 s on 4 vCPUs (AMD EPYC).", "VASP, MS2 single point (56 atoms, 4 k-points, spin-polarised, light settings): 23 min on 16 vCPUs (AMD EPYC).", "The learned potential PET-OMat, finite-difference Hessian to precondition DFT's relaxation, 3 runs (56 atoms): 17 to 27 s each on 4 vCPUs (AMD EPYC), summing to 67 s.", "VASP, MS2 relaxation, 2 runs (56 atoms, 4 k-points): 43 min (3 steps) and 68 min (4 steps) on 16 vCPUs (AMD EPYC).", "VASP, MS2 relaxation (56 atoms, 12 k-points, 3 steps): 73 min on 32 vCPUs (AMD EPYC).", "VASP, MS2 single point with band energies (56 atoms, 6 k-points, bands at 50 k-points): 2.6 h on 16 vCPUs (AMD EPYC).", "Together these used 117 vCPU-hours."]}}